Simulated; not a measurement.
{"material": "amorphous Sm₀.₉Sc₀.₁O₁.₅ on 4H-SiC", "family": "amorphous insulators on GaN and silicon carbide", "design": {"channel": "4H-SiC", "host": "Sm", "guest": "Sc", "share": 0.1, "nitrogen": 0}, "what": "one periodic stack of partly crystallised Sm₀.₉Sc₀.₁O₁.₅ and 4H-SiC(0001), with two interfaces", "formula": "Sc4Sm32C120H24O66Si120", "method": "Quenched from the melt with the learned potential PET-MAD, and partly relaxed in r²SCAN (our DFT code) with the channel's inner planes held. The barriers use this stack's line-up, HSE06 edges for the channel, and dielectric-dependent PBE0 edges for the vibrating glass. The channel is two mirrored halves, whose backs are capped with hydrogen and face each other across a gap.", "check_against_measurements": {"summary": "Barriers for holes were compared with 18 photoemission values from three groups, mostly of simple oxides on GaN. A change of insulator within one group's values was 0.63 eV off, against 1.03 eV for predicting no change, but among the metal oxides alone it was hardly better than predicting no change. Barriers for electrons failed the same check (1.6 eV off, no better than no change), and oxynitrides, the interface's own dipole and the other properties are unchecked.", "properties": {"barrier for holes": {"bar": "missed, with an error in a change of 0.63 eV, where 0.5 was allowed and predicting no change gives 1.03", "least_change_taken_as_resolved": "0.65 eV"}}, "failed": {"barrier for electrons": "an error in a change of 1.63 eV, against a bar of 0.50 and 1.60 for predicting no change"}}, "known_limit": "Against 12 measured cases on GaN and SiC, ten of this method's conduction edges were within about 0.8 eV, as often high as low. MgO's was about 3 eV too low, and that of an oxide of Al and Ti 1.5 eV too high. So a change in the barrier for electrons between insulators was no better than predicting none. Where our DFT code holds a lanthanide's 4f shell in the core, it uses pslibrary's PAW files with an added f projector. That projector was set by agreement with VASP, so a repeat in VASP isn't wholly independent.", "caveats": ["The learned potential treated Sm as Y. DFT has Sm with its 4f shell in the core, so the edges leave out any 4f levels.", "By our own rule, a cell is partly crystallised if its cations' strongest Bragg peak is over half a perfect crystal's. Glassy ones have 0.15 to 0.4 of it, and some lie between.", "The hybrid's gaps of these glasses can miss those of real films by about 2 eV either way. Silica's is 9.9 eV against a measured 8.9 (Afanas'ev and Stesmans, 2000), and MgO's barriers on GaN are 2.3 eV for holes and 0.1 for electrons, against a measured 1.2 and 2.8 (Supardan and colleagues, 2019)."], "caution": "Some of these results are doubtful; see the notes after them.", "quench_ps": 13.8, "partly_crystallised": true, "strongest_bragg_peak_of_the_cations": 0.557, "barriers_ev": {"electrons": -0.24, "holes": 2.224}, "r2scan_gap_at_one_k_point_ev": 1.548, "largest_force_left_ev_angstrom": 0.137, "structure_from_learned_potential": {"lattice_angstrom": [[9.228, 5.328, 0.0], [-9.228, 5.328, 0.0], [0.0, 0.0, 44.872]], "sites_fractional": [["Si", 0.0008, 0.5055, 0.6112], ["Si", 0.1667, 0.8364, 0.6106], ["Si", 0.0005, 0.0065, 0.6114], ["Si", 0.1699, 0.3395, 0.6125], ["Si", 0.3363, 0.6713, 0.6113], ["Si", 0.3341, 0.1664, 0.6113], ["Si", 0.4998, 0.5012, 0.6122], ["Si", 0.6715, 0.8413, 0.6114], ["Si", 0.4977, 0.9993, 0.6104], ["Si", 0.6682, 0.3368, 0.6102], ["Si", 0.8345, 0.6695, 0.6101], ["Si", 0.8328, 0.1724, 0.6119], ["C", 0.1688, 0.6704, 0.597], ["C", 0.3333, 0.0014, 0.5965], ["C", 0.1686, 0.171, 0.5979], ["C", 0.3355, 0.5035, 0.5975], ["C", 0.5027, 0.8361, 0.5968], ["C", 0.4999, 0.3357, 0.5974], ["C", 0.6661, 0.6693, 0.5979], ["C", 0.8355, 0.0065, 0.5971], ["C", 0.6656, 0.1681, 0.5971], ["C", 0.834, 0.503, 0.5963], ["C", 0.0004, 0.8383, 0.5971], ["C", 0.0015, 0.3369, 0.5979], ["Si", 0.1671, 0.6672, 0.5549], ["Si", 0.3332, 0.0002, 0.5545], ["Si", 0.1669, 0.1675, 0.5552], ["Si", 0.3337, 0.5005, 0.5551], ["Si", 0.5005, 0.8337, 0.5547], ["Si", 0.4997, 0.3339, 0.5549], ["Si", 0.666, 0.6669, 0.5551], ["Si", 0.8337, 0.0012, 0.5549], ["Si", 0.6666, 0.1667, 0.5548], ["Si", 0.8335, 0.5005, 0.5545], ["Si", 0.0001, 0.8344, 0.5548], ["Si", 0.0003, 0.3337, 0.5553], ["C", 0.1667, 0.5, 0.5407], ["C", 0.3333, 0.8333, 0.5407], ["C", 0.1667, 1.0, 0.5407], ["C", 0.3333, 0.3333, 0.5407], ["C", 0.5, 0.6667, 0.5407], ["C", 0.5, 0.1667, 0.5407], ["C", 0.6667, 0.5, 0.5407], ["C", 0.8333, 0.8333, 0.5407], ["C", 0.6667, 1.0, 0.5407], ["C", 0.8333, 0.3333, 0.5407], ["C", 0.0, 0.6667, 0.5407], ["C", 0.0, 0.1667, 0.5407], ["Si", 0.1667, 0.5, 0.4985], ["Si", 0.3333, 0.8333, 0.4985], ["Si", 0.1667, 1.0, 0.4985], ["Si", 0.3333, 0.3333, 0.4985], ["Si", 0.5, 0.6667, 0.4985], ["Si", 0.5, 0.1667, 0.4985], ["Si", 0.6667, 0.5, 0.4985], ["Si", 0.8333, 0.8333, 0.4985], ["Si", 0.6667, 1.0, 0.4985], ["Si", 0.8333, 0.3333, 0.4985], ["Si", 0.0, 0.6667, 0.4985], ["Si", 0.0, 0.1667, 0.4985], ["C", 0.1667, 0.6667, 0.4844], ["C", 0.3333, 0.0, 0.4844], ["C", 0.1667, 0.1667, 0.4844], ["C", 0.3333, 0.5, 0.4844], ["C", 0.5, 0.8333, 0.4844], ["C", 0.5, 0.3333, 0.4844], ["C", 0.6667, 0.6667, 0.4844], ["C", 0.8333, 0.0, 0.4844], ["C", 0.6667, 0.1667, 0.4844], ["C", 0.8333, 0.5, 0.4844], ["C", 0.0, 0.8333, 0.4844], ["C", 0.0, 0.3333, 0.4844], ["Si", 0.1667, 0.6667, 0.4424], ["Si", 0.3333, 0.0, 0.4424], ["Si", 0.1667, 0.1667, 0.4424], ["Si", 0.3333, 0.5, 0.4424], ["Si", 0.5, 0.8333, 0.4424], ["Si", 0.5, 0.3333, 0.4424], ["Si", 0.6667, 0.6667, 0.4424], ["Si", 0.8333, 0.0, 0.4424], ["Si", 0.6667, 0.1667, 0.4424], ["Si", 0.8333, 0.5, 0.4424], ["Si", 0.0, 0.8333, 0.4424], ["Si", 0.0, 0.3333, 0.4424], ["C", 1.0, 0.5, 0.4285], ["C", 0.1667, 0.8333, 0.4285], ["C", 0.0, 0.0, 0.4285], ["C", 0.1667, 0.3333, 0.4285], ["C", 0.3333, 0.6667, 0.4285], ["C", 0.3333, 0.1667, 0.4285], ["C", 0.5, 0.5, 0.4285], ["C", 0.6667, 0.8333, 0.4285], ["C", 0.5, 1.0, 0.4285], ["C", 0.6667, 0.3333, 0.4285], ["C", 0.8333, 0.6667, 0.4285], ["C", 0.8333, 0.1667, 0.4285], ["Si", 1.0, 0.5, 0.3863], ["Si", 0.1667, 0.8333, 0.3863], ["Si", 0.0, 0.0, 0.3863], ["Si", 0.1667, 0.3333, 0.3863], ["Si", 0.3333, 0.6667, 0.3863], ["Si", 0.3333, 0.1667, 0.3863], ["Si", 0.5, 0.5, 0.3863], ["Si", 0.6667, 0.8333, 0.3863], ["Si", 0.5, 1.0, 0.3863], ["Si", 0.6667, 0.3333, 0.3863], ["Si", 0.8333, 0.6667, 0.3863], ["Si", 0.8333, 0.1667, 0.3863], ["C", 0.1667, 0.6667, 0.3722], ["C", 0.3333, 0.0, 0.3722], ["C", 0.1667, 0.1667, 0.3722], ["C", 0.3333, 0.5, 0.3722], ["C", 0.5, 0.8333, 0.3722], ["C", 0.5, 0.3333, 0.3722], ["C", 0.6667, 0.6667, 0.3722], ["C", 0.8333, 0.0, 0.3722], ["C", 0.6667, 0.1667, 0.3722], ["C", 0.8333, 0.5, 0.3722], ["C", 0.0, 0.8333, 0.3722], ["C", 0.0, 0.3333, 0.3722], ["H", 0.1667, 0.6667, 0.3484], ["H", 0.3333, 0.0, 0.3484], ["H", 0.1667, 0.1667, 0.3484], ["H", 0.3333, 0.5, 0.3484], ["H", 0.5, 0.8333, 0.3484], ["H", 0.5, 0.3333, 0.3484], ["H", 0.6667, 0.6667, 0.3484], ["H", 0.8333, 0.0, 0.3484], ["H", 0.6667, 0.1667, 0.3484], ["H", 0.8333, 0.5, 0.3484], ["H", 0.0, 0.8333, 0.3484], ["H", 0.0, 0.3333, 0.3484], ["Si", 0.9986, 0.5013, 0.9977], ["Si", 0.169, 0.8338, 0.0086], ["Si", 0.0037, 0.003, 0.9975], ["Si", 0.1704, 0.3317, 0.9995], ["Si", 0.332, 0.6623, 0.0003], ["Si", 0.3354, 0.1681, 0.0012], ["Si", 0.4994, 0.5033, 0.0003], ["Si", 0.671, 0.8354, 0.9993], ["Si", 0.499, 0.991, 0.0008], ["Si", 0.6641, 0.33, 0.999], ["Si", 0.832, 0.6642, 0.9988], ["Si", 0.8356, 0.1655, 0.9968], ["C", 0.1658, 0.6652, 0.0143], ["C", 0.336, 0.0005, 0.0152], ["C", 0.1668, 0.1646, 0.014], ["C", 0.332, 0.4983, 0.0149], ["C", 0.5006, 0.8278, 0.0145], ["C", 0.5012, 0.335, 0.0142], ["C", 0.6699, 0.6685, 0.0139], ["C", 0.8379, 0.0014, 0.0131], ["C", 0.6664, 0.1636, 0.0127], ["C", 0.8323, 0.4982, 0.0129], ["C", 0.0002, 0.8337, 0.0127], ["C", 0.0016, 0.335, 0.0121], ["Si", 0.1663, 0.6653, 0.0569], ["Si", 0.3346, 0.0008, 0.0574], ["Si", 0.1661, 0.1667, 0.0559], ["Si", 0.3332, 0.4996, 0.0563], ["Si", 0.5009, 0.8322, 0.0562], ["Si", 0.5005, 0.3342, 0.056], ["Si", 0.6671, 0.6669, 0.0558], ["Si", 0.8345, 0.0009, 0.0553], ["Si", 0.6674, 0.1664, 0.0553], ["Si", 0.8325, 0.4989, 0.0554], ["Si", 0.9989, 0.8336, 0.0565], ["Si", 0.9998, 0.3333, 0.0549], ["C", 0.1667, 0.5, 0.07], ["C", 0.3333, 0.8333, 0.07], ["C", 0.1667, 1.0, 0.07], ["C", 0.3333, 0.3333, 0.07], ["C", 0.5, 0.6667, 0.07], ["C", 0.5, 0.1667, 0.07], ["C", 0.6667, 0.5, 0.07], ["C", 0.8333, 0.8333, 0.07], ["C", 0.6667, 1.0, 0.07], ["C", 0.8333, 0.3333, 0.07], ["C", 0.0, 0.6667, 0.07], ["C", 0.0, 0.1667, 0.07], ["Si", 0.1667, 0.5, 0.1122], ["Si", 0.3333, 0.8333, 0.1122], ["Si", 0.1667, 1.0, 0.1122], ["Si", 0.3333, 0.3333, 0.1122], ["Si", 0.5, 0.6667, 0.1122], ["Si", 0.5, 0.1667, 0.1122], ["Si", 0.6667, 0.5, 0.1122], ["Si", 0.8333, 0.8333, 0.1122], ["Si", 0.6667, 1.0, 0.1122], ["Si", 0.8333, 0.3333, 0.1122], ["Si", 0.0, 0.6667, 0.1122], ["Si", 0.0, 0.1667, 0.1122], ["C", 0.1667, 0.6667, 0.1263], ["C", 0.3333, 0.0, 0.1263], ["C", 0.1667, 0.1667, 0.1263], ["C", 0.3333, 0.5, 0.1263], ["C", 0.5, 0.8333, 0.1263], ["C", 0.5, 0.3333, 0.1263], ["C", 0.6667, 0.6667, 0.1263], ["C", 0.8333, 0.0, 0.1263], ["C", 0.6667, 0.1667, 0.1263], ["C", 0.8333, 0.5, 0.1263], ["C", 0.0, 0.8333, 0.1263], ["C", 0.0, 0.3333, 0.1263], ["Si", 0.1667, 0.6667, 0.1683], ["Si", 0.3333, 0.0, 0.1683], ["Si", 0.1667, 0.1667, 0.1683], ["Si", 0.3333, 0.5, 0.1683], ["Si", 0.5, 0.8333, 0.1683], ["Si", 0.5, 0.3333, 0.1683], ["Si", 0.6667, 0.6667, 0.1683], ["Si", 0.8333, 0.0, 0.1683], ["Si", 0.6667, 0.1667, 0.1683], ["Si", 0.8333, 0.5, 0.1683], ["Si", 0.0, 0.8333, 0.1683], ["Si", 0.0, 0.3333, 0.1683], ["C", 1.0, 0.5, 0.1822], ["C", 0.1667, 0.8333, 0.1822], ["C", 0.0, 0.0, 0.1822], ["C", 0.1667, 0.3333, 0.1822], ["C", 0.3333, 0.6667, 0.1822], ["C", 0.3333, 0.1667, 0.1822], ["C", 0.5, 0.5, 0.1822], ["C", 0.6667, 0.8333, 0.1822], ["C", 0.5, 1.0, 0.1822], ["C", 0.6667, 0.3333, 0.1822], ["C", 0.8333, 0.6667, 0.1822], ["C", 0.8333, 0.1667, 0.1822], ["Si", 1.0, 0.5, 0.2244], ["Si", 0.1667, 0.8333, 0.2244], ["Si", 0.0, 0.0, 0.2244], ["Si", 0.1667, 0.3333, 0.2244], ["Si", 0.3333, 0.6667, 0.2244], ["Si", 0.3333, 0.1667, 0.2244], ["Si", 0.5, 0.5, 0.2244], ["Si", 0.6667, 0.8333, 0.2244], ["Si", 0.5, 1.0, 0.2244], ["Si", 0.6667, 0.3333, 0.2244], ["Si", 0.8333, 0.6667, 0.2244], ["Si", 0.8333, 0.1667, 0.2244], ["C", 0.1667, 0.6667, 0.2385], ["C", 0.3333, 0.0, 0.2385], ["C", 0.1667, 0.1667, 0.2385], ["C", 0.3333, 0.5, 0.2385], ["C", 0.5, 0.8333, 0.2385], ["C", 0.5, 0.3333, 0.2385], ["C", 0.6667, 0.6667, 0.2385], ["C", 0.8333, 0.0, 0.2385], ["C", 0.6667, 0.1667, 0.2385], ["C", 0.8333, 0.5, 0.2385], ["C", 0.0, 0.8333, 0.2385], ["C", 0.0, 0.3333, 0.2385], ["H", 0.1667, 0.6667, 0.2623], ["H", 0.3333, 0.0, 0.2623], ["H", 0.1667, 0.1667, 0.2623], ["H", 0.3333, 0.5, 0.2623], ["H", 0.5, 0.8333, 0.2623], ["H", 0.5, 0.3333, 0.2623], ["H", 0.6667, 0.6667, 0.2623], ["H", 0.8333, 0.0, 0.2623], ["H", 0.6667, 0.1667, 0.2623], ["H", 0.8333, 0.5, 0.2623], ["H", 0.0, 0.8333, 0.2623], ["H", 0.0, 0.3333, 0.2623], ["Sm", 0.0489, 0.1781, 0.7443], ["O", 0.3481, 0.5913, 0.8075], ["O", 0.3359, 0.1614, 0.6479], ["O", 0.1649, 0.8411, 0.6472], ["Sm", 0.1407, 0.4605, 0.9337], ["O", 0.5418, 0.5691, 0.8552], ["O", 0.4969, 0.4982, 0.6502], ["Sm", 0.2439, 0.1244, 0.8113], ["O", 0.8692, 0.6774, 0.8383], ["O", 0.8237, 0.1746, 0.6488], ["O", 0.3283, 0.5965, 0.9073], ["O", 0.9521, 0.9005, 0.8996], ["Sm", 0.1029, 0.4375, 0.8061], ["O", 0.8943, 0.4552, 0.7067], ["Sc", 0.7741, 0.7427, 0.8753], ["O", 0.0508, 0.2278, 0.9085], ["Sm", 0.4975, 0.3357, 0.7487], ["O", 0.7302, 0.6951, 0.7016], ["O", 0.2392, 0.2109, 0.8592], ["O", 0.5056, 0.5476, 0.7561], ["Sm", 0.0096, 0.7672, 0.9255], ["O", 0.3995, 0.8341, 0.8524], ["O", 0.4503, 0.8338, 0.7626], ["Sm", 0.3548, 0.6121, 0.8608], ["O", 0.434, 0.1083, 0.8454], ["O", 0.1664, 0.9021, 0.8257], ["Sm", 0.8409, 0.004, 0.9272], ["O", 0.1076, 0.4365, 0.8559], ["O", 0.6824, 0.8544, 0.6481], ["Sm", 0.6459, 0.2624, 0.8078], ["O", 0.8389, 0.1588, 0.961], ["Sm", 0.3364, 0.6083, 0.7523], ["O", 0.8579, 0.6484, 0.7639], ["Sm", 0.9088, 0.5206, 0.8602], ["O", 0.0597, 0.9649, 0.7748], ["O", 0.9726, 0.9712, 0.7133], ["Sm", 0.9925, 0.8399, 0.6767], ["O", 0.681, 0.2888, 0.7583], ["Sc", 0.055, 0.224, 0.8635], ["O", 0.1317, 0.8035, 0.7076], ["Sm", 0.8087, 0.81, 0.746], ["O", 0.0671, 0.208, 0.8092], ["Sm", 0.3199, 0.2922, 0.6791], ["O", 0.034, 0.2431, 0.6997], ["Sm", 0.6181, 0.0581, 0.8615], ["O", 0.1312, 0.6841, 0.7866], ["O", 0.1031, 0.4169, 0.7562], ["Sm", 0.2249, 0.9813, 0.7391], ["O", 0.3134, 0.6501, 0.9646], ["O", 0.5686, 0.0086, 0.9076], ["Sc", 0.8737, 0.0655, 0.6791], ["O", 0.4621, 0.3022, 0.9112], ["O", 0.9997, 0.5132, 0.6471], ["Sm", 0.6117, 0.0443, 0.7469], ["O", 0.0104, 0.5219, 0.9616], ["O", 0.0907, 0.6882, 0.8893], ["O", 0.8384, 0.0744, 0.8569], ["O", 0.6516, 0.3259, 0.9623], ["Sm", 0.4842, 0.3284, 0.8633], ["Sm", 0.3128, 0.83, 0.68], ["Sm", 0.6403, 0.4954, 0.9355], ["O", 0.8866, 0.416, 0.8078], ["O", 0.2714, 0.2105, 0.7314], ["O", 0.7977, 0.594, 0.8983], ["O", 0.4914, 0.3508, 0.8057], ["O", 0.5378, 0.3453, 0.701], ["O", 0.4853, 0.9903, 0.6472], ["Sm", 0.5399, 0.6868, 0.677], ["O", 0.4999, 0.5176, 0.9647], ["Sc", 0.988, 0.7631, 0.8], ["Sm", 0.2465, 0.9063, 0.8706], ["O", 0.7514, 0.7998, 0.7975], ["O", 0.1824, 0.3512, 0.6491], ["Sm", 0.612, 0.1564, 0.6778], ["O", 0.3381, 0.1585, 0.9655], ["Sm", 0.3568, 0.8692, 0.8033], ["O", 0.6969, 0.0316, 0.7024], ["O", 0.6627, 0.7991, 0.9026], ["Sm", 0.2081, 0.1658, 0.9283], ["Sm", 0.4893, 0.1247, 0.9344], ["O", 0.0125, 0.0003, 0.9605], ["O", 0.8377, 0.6702, 0.6466], ["Sm", 0.0859, 0.4538, 0.6828], ["Sm", 0.4886, 0.7893, 0.9324], ["O", 0.6315, 0.0486, 0.8085], ["O", 0.6713, 0.3379, 0.6466], ["O", 0.9952, 0.0111, 0.6485], ["O", 0.3254, 0.6278, 0.7038], ["O", 0.675, 0.8458, 0.9631], ["O", 0.2486, 0.9827, 0.9163], ["O", 0.3817, 0.0717, 0.7776], ["Sm", 0.8288, 0.023, 0.8072], ["Sm", 0.5609, 0.5887, 0.8052], ["O", 0.6981, 0.3124, 0.8592], ["O", 0.4752, 0.9639, 0.9653], ["O", 0.4342, 0.0241, 0.7115], ["O", 0.8365, 0.6656, 0.9624], ["Sm", 0.7449, 0.5039, 0.6816], ["Sm", 0.916, 0.4854, 0.7551], ["O", 0.82, 0.0419, 0.7588], ["O", 0.3462, 0.6801, 0.6478], ["O", 0.1836, 0.3255, 0.9632]]}, "structure_after_r2scan": {"lattice_angstrom": [[9.228, 5.328, 0.0], [-9.228, 5.328, 0.0], [0.0, 0.0, 44.872]], "sites_fractional": [["Si", 0.9987, 0.504, 0.6113], ["Si", 0.1697, 0.8355, 0.6093], ["Si", 0.0005, 0.0037, 0.6104], ["Si", 0.1682, 0.3353, 0.6109], ["Si", 0.3376, 0.6675, 0.6107], ["Si", 0.3333, 0.165, 0.6109], ["Si", 0.5001, 0.4983, 0.611], ["Si", 0.671, 0.8381, 0.6097], ["Si", 0.4992, 0.9997, 0.6098], ["Si", 0.6661, 0.3332, 0.609], ["Si", 0.8331, 0.6677, 0.6086], ["Si", 0.8325, 0.1707, 0.6107], ["C", 0.1689, 0.6674, 0.5971], ["C", 0.3344, 0.0012, 0.5959], ["C", 0.1677, 0.1682, 0.597], ["C", 0.3349, 0.5004, 0.5968], ["C", 0.5022, 0.8346, 0.5964], ["C", 0.499, 0.3329, 0.5965], ["C", 0.6654, 0.6674, 0.5965], ["C", 0.8356, 0.0051, 0.5964], ["C", 0.6662, 0.1665, 0.5962], ["C", 0.8331, 0.5008, 0.5958], ["C", 0.0016, 0.8363, 0.5965], ["C", 0.0006, 0.3364, 0.5976], ["Si", 0.1671, 0.6664, 0.5548], ["Si", 0.3336, 0.0003, 0.5543], ["Si", 0.1668, 0.1669, 0.5548], ["Si", 0.3337, 0.5, 0.5548], ["Si", 0.5002, 0.8334, 0.5545], ["Si", 0.4993, 0.3332, 0.5546], ["Si", 0.6656, 0.6663, 0.5545], ["Si", 0.8338, 0.0013, 0.5545], ["Si", 0.6665, 0.1662, 0.5544], ["Si", 0.8334, 0.4999, 0.5543], ["Si", 0.0005, 0.8342, 0.5545], ["Si", 0.0, 0.3338, 0.5551], ["C", 0.1667, 0.5, 0.5407], ["C", 0.3333, 0.8333, 0.5407], ["C", 0.1667, 1.0, 0.5407], ["C", 0.3333, 0.3333, 0.5407], ["C", 0.5, 0.6667, 0.5407], ["C", 0.5, 0.1667, 0.5407], ["C", 0.6667, 0.5, 0.5407], ["C", 0.8333, 0.8333, 0.5407], ["C", 0.6667, 1.0, 0.5407], ["C", 0.8333, 0.3333, 0.5407], ["C", 0.0, 0.6667, 0.5407], ["C", 0.0, 0.1667, 0.5407], ["Si", 0.1667, 0.5, 0.4985], ["Si", 0.3333, 0.8333, 0.4985], ["Si", 0.1667, 1.0, 0.4985], ["Si", 0.3333, 0.3333, 0.4985], ["Si", 0.5, 0.6667, 0.4985], ["Si", 0.5, 0.1667, 0.4985], ["Si", 0.6667, 0.5, 0.4985], ["Si", 0.8333, 0.8333, 0.4985], ["Si", 0.6667, 1.0, 0.4985], ["Si", 0.8333, 0.3333, 0.4985], ["Si", 0.0, 0.6667, 0.4985], ["Si", 0.0, 0.1667, 0.4985], ["C", 0.1667, 0.6667, 0.4844], ["C", 0.3333, 0.0, 0.4844], ["C", 0.1667, 0.1667, 0.4844], ["C", 0.3333, 0.5, 0.4844], ["C", 0.5, 0.8333, 0.4844], ["C", 0.5, 0.3333, 0.4844], ["C", 0.6667, 0.6667, 0.4844], ["C", 0.8333, 0.0, 0.4844], ["C", 0.6667, 0.1667, 0.4844], ["C", 0.8333, 0.5, 0.4844], ["C", 0.0, 0.8333, 0.4844], ["C", 0.0, 0.3333, 0.4844], ["Si", 0.1667, 0.6667, 0.4424], ["Si", 0.3333, 0.0, 0.4424], ["Si", 0.1667, 0.1667, 0.4424], ["Si", 0.3333, 0.5, 0.4424], ["Si", 0.5, 0.8333, 0.4424], ["Si", 0.5, 0.3333, 0.4424], ["Si", 0.6667, 0.6667, 0.4424], ["Si", 0.8333, 0.0, 0.4424], ["Si", 0.6667, 0.1667, 0.4424], ["Si", 0.8333, 0.5, 0.4424], ["Si", 0.0, 0.8333, 0.4424], ["Si", 0.0, 0.3333, 0.4424], ["C", 1.0, 0.5, 0.4285], ["C", 0.1667, 0.8333, 0.4285], ["C", 0.0, 0.0, 0.4285], ["C", 0.1667, 0.3333, 0.4285], ["C", 0.3333, 0.6667, 0.4285], ["C", 0.3333, 0.1667, 0.4285], ["C", 0.5, 0.5, 0.4285], ["C", 0.6667, 0.8333, 0.4285], ["C", 0.5, 1.0, 0.4285], ["C", 0.6667, 0.3333, 0.4285], ["C", 0.8333, 0.6667, 0.4285], ["C", 0.8333, 0.1667, 0.4285], ["Si", 1.0, 0.5, 0.3863], ["Si", 0.1667, 0.8333, 0.3863], ["Si", 0.0, 0.0, 0.3863], ["Si", 0.1667, 0.3333, 0.3863], ["Si", 0.3333, 0.6667, 0.3863], ["Si", 0.3333, 0.1667, 0.3863], ["Si", 0.5, 0.5, 0.3863], ["Si", 0.6667, 0.8333, 0.3863], ["Si", 0.5, 1.0, 0.3863], ["Si", 0.6667, 0.3333, 0.3863], ["Si", 0.8333, 0.6667, 0.3863], ["Si", 0.8333, 0.1667, 0.3863], ["C", 0.1667, 0.6667, 0.3722], ["C", 0.3333, 0.0, 0.3722], ["C", 0.1667, 0.1667, 0.3722], ["C", 0.3333, 0.5, 0.3722], ["C", 0.5, 0.8333, 0.3722], ["C", 0.5, 0.3333, 0.3722], ["C", 0.6667, 0.6667, 0.3722], ["C", 0.8333, 0.0, 0.3722], ["C", 0.6667, 0.1667, 0.3722], ["C", 0.8333, 0.5, 0.3722], ["C", 0.0, 0.8333, 0.3722], ["C", 0.0, 0.3333, 0.3722], ["H", 0.1667, 0.6667, 0.3484], ["H", 0.3333, 0.0, 0.3484], ["H", 0.1667, 0.1667, 0.3484], ["H", 0.3333, 0.5, 0.3484], ["H", 0.5, 0.8333, 0.3484], ["H", 0.5, 0.3333, 0.3484], ["H", 0.6667, 0.6667, 0.3484], ["H", 0.8333, 0.0, 0.3484], ["H", 0.6667, 0.1667, 0.3484], ["H", 0.8333, 0.5, 0.3484], ["H", 0.0, 0.8333, 0.3484], ["H", 0.0, 0.3333, 0.3484], ["Si", 0.9956, 0.5018, 0.9985], ["Si", 0.1675, 0.8335, 0.0092], ["Si", 0.0022, 0.0, 0.9978], ["Si", 0.1685, 0.3285, 0.9996], ["Si", 0.3253, 0.6585, 0.0011], ["Si", 0.336, 0.1676, 0.0014], ["Si", 0.496, 0.5062, 0.0013], ["Si", 0.6701, 0.8345, 0.001], ["Si", 0.4952, 0.9872, 0.0012], ["Si", 0.6627, 0.3328, 0.9988], ["Si", 0.8265, 0.661, 0.9999], ["Si", 0.8329, 0.1661, 0.997], ["C", 0.1627, 0.6647, 0.0151], ["C", 0.3346, 0.9994, 0.0156], ["C", 0.166, 0.1622, 0.0141], ["C", 0.3274, 0.496, 0.0155], ["C", 0.4975, 0.8248, 0.0149], ["C", 0.4998, 0.3369, 0.0141], ["C", 0.6675, 0.6679, 0.0151], ["C", 0.8374, 0.0026, 0.0133], ["C", 0.6632, 0.1632, 0.0123], ["C", 0.83, 0.4972, 0.0137], ["C", 0.9974, 0.831, 0.0129], ["C", 0.0, 0.3345, 0.0119], ["Si", 0.1659, 0.6654, 0.0573], ["Si", 0.3342, 0.0005, 0.0575], ["Si", 0.166, 0.1662, 0.0559], ["Si", 0.3324, 0.4991, 0.0565], ["Si", 0.5001, 0.8313, 0.0563], ["Si", 0.5002, 0.3347, 0.0559], ["Si", 0.6666, 0.6664, 0.0563], ["Si", 0.8349, 0.0016, 0.0554], ["Si", 0.6668, 0.1662, 0.0551], ["Si", 0.832, 0.4985, 0.0557], ["Si", 0.9987, 0.833, 0.0567], ["Si", 0.9995, 0.3333, 0.0549], ["C", 0.1667, 0.5, 0.07], ["C", 0.3333, 0.8333, 0.07], ["C", 0.1667, 1.0, 0.07], ["C", 0.3333, 0.3333, 0.07], ["C", 0.5, 0.6667, 0.07], ["C", 0.5, 0.1667, 0.07], ["C", 0.6667, 0.5, 0.07], ["C", 0.8333, 0.8333, 0.07], ["C", 0.6667, 1.0, 0.07], ["C", 0.8333, 0.3333, 0.07], ["C", 0.0, 0.6667, 0.07], ["C", 0.0, 0.1667, 0.07], ["Si", 0.1667, 0.5, 0.1122], ["Si", 0.3333, 0.8333, 0.1122], ["Si", 0.1667, 1.0, 0.1122], ["Si", 0.3333, 0.3333, 0.1122], ["Si", 0.5, 0.6667, 0.1122], ["Si", 0.5, 0.1667, 0.1122], ["Si", 0.6667, 0.5, 0.1122], ["Si", 0.8333, 0.8333, 0.1122], ["Si", 0.6667, 1.0, 0.1122], ["Si", 0.8333, 0.3333, 0.1122], ["Si", 0.0, 0.6667, 0.1122], ["Si", 0.0, 0.1667, 0.1122], ["C", 0.1667, 0.6667, 0.1263], ["C", 0.3333, 0.0, 0.1263], ["C", 0.1667, 0.1667, 0.1263], ["C", 0.3333, 0.5, 0.1263], ["C", 0.5, 0.8333, 0.1263], ["C", 0.5, 0.3333, 0.1263], ["C", 0.6667, 0.6667, 0.1263], ["C", 0.8333, 0.0, 0.1263], ["C", 0.6667, 0.1667, 0.1263], ["C", 0.8333, 0.5, 0.1263], ["C", 0.0, 0.8333, 0.1263], ["C", 0.0, 0.3333, 0.1263], ["Si", 0.1667, 0.6667, 0.1683], ["Si", 0.3333, 0.0, 0.1683], ["Si", 0.1667, 0.1667, 0.1683], ["Si", 0.3333, 0.5, 0.1683], ["Si", 0.5, 0.8333, 0.1683], ["Si", 0.5, 0.3333, 0.1683], ["Si", 0.6667, 0.6667, 0.1683], ["Si", 0.8333, 0.0, 0.1683], ["Si", 0.6667, 0.1667, 0.1683], ["Si", 0.8333, 0.5, 0.1683], ["Si", 0.0, 0.8333, 0.1683], ["Si", 0.0, 0.3333, 0.1683], ["C", 1.0, 0.5, 0.1822], ["C", 0.1667, 0.8333, 0.1822], ["C", 0.0, 0.0, 0.1822], ["C", 0.1667, 0.3333, 0.1822], ["C", 0.3333, 0.6667, 0.1822], ["C", 0.3333, 0.1667, 0.1822], ["C", 0.5, 0.5, 0.1822], ["C", 0.6667, 0.8333, 0.1822], ["C", 0.5, 1.0, 0.1822], ["C", 0.6667, 0.3333, 0.1822], ["C", 0.8333, 0.6667, 0.1822], ["C", 0.8333, 0.1667, 0.1822], ["Si", 1.0, 0.5, 0.2244], ["Si", 0.1667, 0.8333, 0.2244], ["Si", 0.0, 0.0, 0.2244], ["Si", 0.1667, 0.3333, 0.2244], ["Si", 0.3333, 0.6667, 0.2244], ["Si", 0.3333, 0.1667, 0.2244], ["Si", 0.5, 0.5, 0.2244], ["Si", 0.6667, 0.8333, 0.2244], ["Si", 0.5, 1.0, 0.2244], ["Si", 0.6667, 0.3333, 0.2244], ["Si", 0.8333, 0.6667, 0.2244], ["Si", 0.8333, 0.1667, 0.2244], ["C", 0.1667, 0.6667, 0.2385], ["C", 0.3333, 0.0, 0.2385], ["C", 0.1667, 0.1667, 0.2385], ["C", 0.3333, 0.5, 0.2385], ["C", 0.5, 0.8333, 0.2385], ["C", 0.5, 0.3333, 0.2385], ["C", 0.6667, 0.6667, 0.2385], ["C", 0.8333, 0.0, 0.2385], ["C", 0.6667, 0.1667, 0.2385], ["C", 0.8333, 0.5, 0.2385], ["C", 0.0, 0.8333, 0.2385], ["C", 0.0, 0.3333, 0.2385], ["H", 0.1667, 0.6667, 0.2623], ["H", 0.3333, 0.0, 0.2623], ["H", 0.1667, 0.1667, 0.2623], ["H", 0.3333, 0.5, 0.2623], ["H", 0.5, 0.8333, 0.2623], ["H", 0.5, 0.3333, 0.2623], ["H", 0.6667, 0.6667, 0.2623], ["H", 0.8333, 0.0, 0.2623], ["H", 0.6667, 0.1667, 0.2623], ["H", 0.8333, 0.5, 0.2623], ["H", 0.0, 0.8333, 0.2623], ["H", 0.0, 0.3333, 0.2623], ["Sm", 0.0422, 0.1436, 0.7435], ["O", 0.3537, 0.5768, 0.8073], ["O", 0.3306, 0.1594, 0.6472], ["O", 0.1755, 0.8405, 0.6459], ["Sm", 0.1227, 0.443, 0.9329], ["O", 0.5414, 0.5363, 0.8569], ["O", 0.5001, 0.4935, 0.6482], ["Sm", 0.2341, 0.084, 0.8115], ["O", 0.8563, 0.6145, 0.8409], ["O", 0.8255, 0.173, 0.6481], ["O", 0.3389, 0.5423, 0.9112], ["O", 0.9885, 0.8608, 0.8934], ["Sm", 0.0982, 0.4055, 0.8065], ["O", 0.8555, 0.378, 0.7056], ["Sc", 0.7961, 0.7137, 0.8762], ["O", 0.038, 0.2031, 0.9083], ["Sm", 0.5054, 0.3228, 0.748], ["O", 0.7534, 0.6922, 0.7001], ["O", 0.2287, 0.1719, 0.8622], ["O", 0.5333, 0.5539, 0.7552], ["Sm", 0.0116, 0.7272, 0.9322], ["O", 0.3849, 0.7934, 0.8578], ["O", 0.3875, 0.7899, 0.7557], ["Sm", 0.3466, 0.57, 0.8639], ["O", 0.4189, 0.0641, 0.8449], ["O", 0.1494, 0.8544, 0.8267], ["Sm", 0.8316, 0.9957, 0.9279], ["O", 0.0973, 0.3988, 0.8576], ["O", 0.687, 0.851, 0.6461], ["Sm", 0.6152, 0.2007, 0.8076], ["O", 0.8356, 0.164, 0.9608], ["Sm", 0.3303, 0.5654, 0.75], ["O", 0.8201, 0.5841, 0.7682], ["Sm", 0.904, 0.4682, 0.8664], ["O", 0.0478, 0.9162, 0.7769], ["O", 0.0079, 0.939, 0.7185], ["Sm", 0.0009, 0.8325, 0.6755], ["O", 0.6613, 0.2365, 0.7572], ["Sc", 0.0472, 0.1865, 0.8643], ["O", 0.1221, 0.7467, 0.7063], ["Sm", 0.8105, 0.7744, 0.7475], ["O", 0.0669, 0.1751, 0.8102], ["Sm", 0.3175, 0.2956, 0.6801], ["O", 0.0109, 0.1922, 0.6976], ["Sm", 0.6047, 0.0114, 0.8638], ["O", 0.0938, 0.622, 0.7916], ["O", 0.0938, 0.3818, 0.7546], ["Sm", 0.2153, 0.9372, 0.7398], ["O", 0.2934, 0.6401, 0.9655], ["O", 0.6092, 0.9882, 0.912], ["Sc", 0.844, 0.0329, 0.6734], ["O", 0.4584, 0.2897, 0.912], ["O", 0.9905, 0.5105, 0.6477], ["Sm", 0.5883, 0.9951, 0.7464], ["O", 0.0033, 0.528, 0.9624], ["O", 0.0991, 0.6305, 0.8976], ["O", 0.8327, 0.0326, 0.8592], ["O", 0.6552, 0.3377, 0.9624], ["Sm", 0.4792, 0.2948, 0.8639], ["Sm", 0.3221, 0.821, 0.6779], ["Sm", 0.6217, 0.5089, 0.933], ["O", 0.8616, 0.3229, 0.8049], ["O", 0.2745, 0.1948, 0.7347], ["O", 0.8113, 0.564, 0.901], ["O", 0.4816, 0.3189, 0.8054], ["O", 0.5463, 0.3419, 0.6995], ["O", 0.4926, 0.9959, 0.6463], ["Sm", 0.5519, 0.679, 0.6782], ["O", 0.4923, 0.5371, 0.9662], ["Sc", 0.9663, 0.7179, 0.8032], ["Sm", 0.2153, 0.8668, 0.8745], ["O", 0.7795, 0.7738, 0.8046], ["O", 0.1732, 0.3388, 0.6473], ["Sm", 0.6175, 0.1604, 0.6806], ["O", 0.3481, 0.1556, 0.966], ["Sm", 0.3352, 0.8151, 0.8056], ["O", 0.6576, 0.9619, 0.699], ["O", 0.6759, 0.7425, 0.9077], ["Sm", 0.2128, 0.151, 0.928], ["Sm", 0.519, 0.1276, 0.9354], ["O", 0.0108, 0.9914, 0.9609], ["O", 0.8327, 0.6696, 0.6447], ["Sm", 0.0689, 0.4162, 0.6821], ["Sm", 0.4849, 0.7562, 0.9357], ["O", 0.6022, 0.9795, 0.8075], ["O", 0.6654, 0.3275, 0.6451], ["O", 0.9919, 0.0045, 0.6474], ["O", 0.3205, 0.5315, 0.7008], ["O", 0.6793, 0.8455, 0.965], ["O", 0.2729, 0.9704, 0.9186], ["O", 0.3772, 0.0306, 0.78], ["Sm", 0.8259, 0.9967, 0.8078], ["Sm", 0.5724, 0.5651, 0.8067], ["O", 0.6844, 0.2611, 0.863], ["O", 0.468, 0.9509, 0.966], ["O", 0.426, 0.0157, 0.7111], ["O", 0.822, 0.6599, 0.9636], ["Sm", 0.7648, 0.4978, 0.6795], ["Sm", 0.8961, 0.4313, 0.7559], ["O", 0.8017, 0.9888, 0.7572], ["O", 0.3524, 0.6721, 0.6473], ["O", 0.1794, 0.3157, 0.9637]]}, "definitions": "The barrier for holes is the channel's valence edge less the insulator's, and that for electrons is the insulator's conduction edge less the channel's. By our own rule, the glass's valence edge passes over one filled level for every 20 anions, which in oxides usually puts it 0.2 to 0.7 eV under the highest, and with nitrogen can put it further. Its conduction edge passes over up to as many empty levels that are spread over fewer than ten atoms.", "notes_on_the_results": {"caveats": ["Half or more of this design's stacks partly crystallised, so its mean barriers aren't those of a wholly amorphous insulator."]}, "run_times": ["r²SCAN and HSE06 on the channel's crystal in our DFT code (8 atoms): 8 s on 16 vCPUs (Intel Xeon).", "melt, quench and vibrations of the glass with PET-MAD, 6 runs (95 atoms): 915 to 1,081 s each on 4 vCPUs (AMD EPYC, Intel Xeon).", "r²SCAN relaxation of the glass in our DFT code, 6 runs (95 atoms): 139 to 504 s each on 16 vCPUs (Intel Xeon).", "levels of the glass in our DFT code, once with HSE06 and twice with dielectric-dependent PBE0, 6 runs (95 atoms): 301 to 598 s each on 16 vCPUs (AMD EPYC, Intel Xeon).", "melt and quench of the insulator on the channel with PET-MAD, 10 runs (270 atoms): 989 to 1,342 s each on 16 vCPUs (AMD EPYC).", "r²SCAN relaxation of the stack in our DFT code, 10 runs (366 atoms): 216 to 418 s each on 16 vCPUs (AMD EPYC, Intel Xeon)."]}